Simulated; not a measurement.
{"formula": "Pb(OH)Cl", "space_group": "C2/m", "property": "point defect", "of": {"defect": "O vacancy"}, "method": {"name": "DD-RSH-CAM supercell at one k-point, with the atoms held where r²SCAN+rVV10 left them after a search in PBEsol, and corrected for its size", "program": "VASP 6.6.1, with our DFT code for the band gap and the permittivities, and pydefect 0.10.1 for the correction", "known_error": "Seven anion vacancies' levels were 0.2 eV from measured ones on average."}, "notes": ["Charges from +4 to 0 were calculated, in a supercell of 64 atoms whose images lie 10.8 Å apart. There, at one mean-value k-point, away from Γ, VASP relaxed eleven defect structures with PBEsol, and then, with r²SCAN+rVV10, the best at each charge that the defect held. A relaxation stops, often at its first step in the second functional, once it is predicted to gain under 4 meV more in the first or 8 meV in the second, and that gain is counted. One that runs out of steps may have up to 50 meV left. The size correction (after Kumagai and Oba) uses a static permittivity of 15 to 27 by axis.", "In our tests on nine oxides of Zn, Cd or main-group metals, DD-RSH-CAM's gap was always wider than the measured one, by 0.7 eV on average. So this gap may be too wide, and levels may lie nearer one edge or both than is given.", "The remaining notes are on the crystal's structure and ground state.", "The gap in r²SCAN+rVV10 is typically 20 to 30% too narrow, by our tests.", "With spin–orbit coupling a gap in r²SCAN+rVV10 is usually too narrow, so it needn't be nearer the real one than the gap without."], "caution": "Some of these results are doubtful; see the notes after them.", "values": {"host_band_gap_eV": 4.61, "stable_charges": [2, 0], "further_charges_may_be_stable": true, "transition_levels": [{"charges": "+2/0", "above_valence_band_eV": 2.32, "below_conduction_band_eV": 2.29}]}, "structure": {"cell": {"a": 10.811, "b": 3.996, "c": 7.202, "beta": 117.46}, "sites": [["Pb", "4i", 0.1716, 0, 0.2379], ["O", "4i", 0.2002, 0, 0.5875], ["H", "4i", 0.1177, 0, 0.6078], ["Cl", "4i", 0.4334, 0, 0.1928]], "relaxed_in": "r²SCAN+rVV10", "starting_structure": "a measured one from the Crystallography Open Database"}, "ground_state": {"method": "r²SCAN+rVV10", "program": "our DFT code", "energy_above_hull_meV_per_atom": 0, "magnetic_order": "none"}, "repeats": [{"of": "the study of a defect in DD-RSH-CAM", "report": ["Our DFT code repeated one DD-RSH-CAM run for each charge that counts, on the structure that was picked from VASP's runs, with its own PAW files. Counting from the valence-band top, it has (+2/0) at 2.25 eV (2.32 eV). VASP's values are in brackets. The gap, the step from the supercell's k-point to the true valence-band top and the permittivity weren't repeated. Our DFT code's orbitals weren't examined, so VASP's runs decide which states count.", "VASP finds no acceptor level, and the states that our DFT code repeated give none."], "run_times": {"this_calculation": ["Our DFT code, DD-RSH-CAM single point, 4 runs (1 k-point): from 3.1 min (63 atoms, charged cell) to 7.5 min (63 atoms, spin-polarised, charged cell) on 16 vCPUs (Intel Xeon), summing to 18 min.", "pydefect, finite-size charge corrections, 2 runs: 2 s each on 4 vCPUs (Intel Xeon).", "Our DFT code, r²SCAN+rVV10 single point with band energies (8 atoms, 144 k-points, bands at 26 k-points): 9 s on 4 vCPUs (Intel Xeon).", "Together these used 4.8 vCPU-hours."]}}], "notes_on_the_results": {"notes": ["VASP then ran DD-RSH-CAM on three of the defect's structures and on the perfect cell, with the atoms held. Those are the states that were stable in r²SCAN or might become so, and the hybrid hasn't tested any other charge. The valence-band top is the perfect cell's highest level, moved by r²SCAN's step from its k-point to the true top, and the gap of 4.6 eV is DD-RSH-CAM's by our DFT code. These values leave out spin–orbit coupling, which narrows the ground state's gap by 0.29 eV. DD-RSH-CAM's share of exact exchange falls from 100% at short range to 23% at long range, which is the inverse of the crystal's electronic permittivity, and is half way between at 0.4 Å.", "As the Fermi level rises through the gap, the defect's charge goes from +2 to 0. (+2/0) lies 2.32 eV above the valence-band top and 2.29 eV below the conduction-band bottom. It takes more than one electron at once (negative U), and there the charge +1 lies 1.34 eV higher. No negative state was found to be stable in the gap.", "Counting from the valence-band top, the study from r²SCAN+rVV10's energies, in HSE06's gap of 3.8 eV, has (+2/0) at 1.54 eV. That puts (+2/0) 2.24 eV below HSE06's conduction-band bottom.", "At a charge of +2, one H atom nearby moves 2.4 Å away from the site, and then has 1 Cl at 1.41 Å. At a charge of 0, one H atom nearby moves 1.1 Å, into the empty site, and then has 3 Pb at 2.18 to 2.35 Å.", "At a charge of +2, DD-RSH-CAM leaves a force of 1.1 eV/Å, net of any in the perfect cell, on an atom, so that state might gain up to some tenths of an eV by relaxing.", "No run was made at a negative charge, since the search stops where PBEsol shows no level of the defect's own for more electrons, so such a state isn't ruled out.", "At a charge of 0 it has in effect become H on O's site beside a vacancy of H. No barrier to that change was calculated, so a plain vacancy may persist, with other levels. Only the nearest neighbours are listed, so longer bonds may be left out."]}, "run_times": {"this_property": ["Our DFT code, r²SCAN DFPT permittivity and Born charges with their ground state (8 atoms, 72 k-points, further k-points of its own for the field's response): 13 s on 16 vCPUs (AMD EPYC).", "Our DFT code, RPA@r²SCAN dielectric matrix at one q-point with its ground state (8 atoms, 4 k-points, 1,239 empty bands, 150 eV screening cutoff): 9 s on 16 vCPUs (AMD EPYC).", "Our DFT code, DD-RSH-CAM single point (8 atoms, 36 k-points): 12 s on 16 vCPUs (AMD EPYC).", "Our DFT code, DD-RSH-CAM's screened stand-in single point with band energies (8 atoms, 36 k-points, bands at 2 k-points): 17 s on 16 vCPUs (AMD EPYC).", "Our DFT code, r²SCAN single point, 2 runs (8 atoms): 6 s (72 k-points) and 9 s (288 k-points) on 4 vCPUs (AMD EPYC).", "Our DFT code, r²SCAN single point with band energies, 3 runs (8 atoms, 72 k-points): from 7 s (bands at 29 k-points) to 11 s (bands at 150 k-points) on 4 vCPUs (AMD EPYC), summing to 25 s.", "Our DFT code, HSE06 single point with band energies (8 atoms, 36 k-points, bands at 2 k-points): 16 s on 16 vCPUs (AMD EPYC).", "Our DFT code, r²SCAN single point with band energies (8 atoms, 144 k-points, bands at 4 k-points): 9 s on 4 vCPUs (AMD EPYC).", "Our DFT code, r²SCAN DFPT Γ-point phonons, permittivity and Born charges with their ground state (8 atoms, 72 k-points, further k-points of its own for the field's response): 15 s on 16 vCPUs (AMD EPYC).", "Our DFT code, r²SCAN DFPT Γ-point phonons with their ground state (8 atoms, 288 k-points): 18 s on 16 vCPUs (AMD EPYC).", "pydefect, finite-size charge corrections, 13 runs: 2 to 3 s each on 4 vCPUs, summing to 29 s.", "Its runs, timed or not, include those on the perfect crystal, and the semilocal search for the defect's structures."]}}